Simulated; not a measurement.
{"formula": "C4H6O2N2", "space_group": "P2_1/c", "property": "relaxed structure and formation energy", "method": {"name": "r²SCAN+rVV10", "program": "dft", "known_error": "On molecular and organic crystals with hydrogen in our tests, none with a Hubbard U, it put 14 formation energies 0.1 eV per atom below their measured enthalpies, and made volumes 5% too small, on average. Its competing phases and elements may have used any of our builds. Put on one zero, their energies agreed within 0.13 meV per atom in nine of ten, but about one magnetic run in fifty ended in another state."}, "notes": ["The hull is built from a list of measured and predicted phases of these elements, in the same method. Most of those were relaxed by a learned potential and then loosely by DFT, which in a few left the potential's cell as it was.", "The formation energy leaves out zero-point energy, which matters with so much hydrogen, and in our tests those of compounds rich in N–H bonds lay 0.06 to 0.19 eV per atom below their measured enthalpies.", "The cohesive energy is relative to free atoms, and not to free molecules.", "An organic compound can lie far above the hull and still keep, since its bonds change only over high barriers.", "A label such as C1 counts that element's sites, in the structure's order.", "The formation energy is relative to graphite, H₂ molecules, O₂ molecules and N₂ molecules.", "In a crystal of molecules, the gap in r²SCAN+rVV10 was typically 35 to 45% narrower than by G₀W₀ in our tests."], "values": {"formation_energy_eV_per_atom": -0.429, "energy_above_hull_meV_per_atom": 145, "cohesive_energy_eV_per_atom": 4.73, "band_gap_eV": 4.65, "gap_is_direct": false, "least_direct_gap_eV": 5.08, "density_g_per_cm3": 1.72, "volume_Å3_per_atom": 7.88, "magnetic_order": "none", "dimensions_of_bonding": 0, "is_polar": false, "nearest_neighbours_Å": {"H–N": 1.03, "C–H": 1.09, "C–O": 1.25}, "neighbours": {"C1": "2 H at 1.09 and 1.10 Å (106° apart), 1 N at 1.45 Å and 1 C at 1.50 Å (N–C–C 115°)", "C2": "1 O at 1.25 Å, 1 N at 1.33 Å (O–C–N 122°) and 1 C at 1.50 Å", "H1 and H2": "1 C at 1.09 to 1.10 Å", "H3": "1 N at 1.03 Å, facing 1 O at 1.79 Å (N–H···O 177°)", "O": "1 C at 1.25 Å", "N": "1 H at 1.03 Å and 2 C at 1.33 and 1.45 Å (C–N–C 126°)"}, "lowest_mixture_of_other_formulas": [{"formula": "NH4CH2O2N", "space_group": "Ibam", "share_of_atoms": 0.786, "formation_energy_eV_per_atom": -0.731, "structure_is_from": "the Materials Project"}, {"formula": "C", "share_of_atoms": 0.214}], "energy_above_that_mixture_meV_per_atom": 145}, "measured": ["Measured at 120 K: a = 3.897 Å, b = 11.527 Å, c = 5.159 Å and β = 96.46° (Sarangarajan et al., Acta Crystallographica C, 2005; COD 2014742). The relaxed volume is 4.2% smaller. In the measured cell, the relaxed fractional coordinates put every atom but H within 0.03 Å of its measured place, and every H within 0.17 Å. A measured place of H is often rough, above all where it was found with X-rays, which hardly see H and put it too near the atom that it is bonded to.", "Measured: volume 8.28 Å³/atom (123 K, diffraction).", "Measured: volume 8.81 Å³/atom (293 K, diffraction).", "Measured: volume 8.22 Å³/atom (120 K, diffraction)."], "structure": {"cell": {"a": 3.806, "b": 11.475, "c": 5.07, "beta": 94.91}, "sites": [["C", "4e", 0.0209, 0.1243, 0.4433], ["C", "4e", 0.2188, 0.0709, 0.6818], ["H", "4e", 0.1522, 0.6913, 0.9846], ["H", "4e", 0.2111, 0.17, 0.3305], ["H", "4e", 0.3266, 0.576, 0.3905], ["O", "4e", 0.409, 0.1347, 0.8327], ["N", "4e", 0.1849, 0.5428, 0.2245]], "relaxed_in": "r²SCAN+rVV10", "before_relaxation": {"source": "a measured one from the Crystallography Open Database", "space_group": "P2_1/c", "cell": {"a": 3.897, "b": 11.527, "c": 5.159, "beta": 96.46}, "sites": [["C", "4e", 0.0179, 0.1239, 0.4468], ["C", "4e", 0.2179, 0.0698, 0.6824], ["H", "4e", 0.1366, 0.6842, 0.9939], ["H", "4e", 0.1825, 0.1631, 0.3428], ["H", "4e", 0.3061, 0.5719, 0.3624], ["O", "4e", 0.4059, 0.1334, 0.832], ["N", "4e", 0.189, 0.543, 0.2213]]}}, "notes_on_the_results": {"notes": ["DFT reaches this structure both by itself and after a learned potential has taken the relaxation's first steps. No distortion of lower symmetry was looked for, except any that an order of spins or orbitals brings, so the crystal may be unstable against one.", "The strongest bonds, judged by their lengths, form separate C₄H₆O₂N₂ groups, and the shortest contact between those is H–O at 1.79 Å. Between atoms other than H it is O–N at 2.82 Å.", "Another structure of this formula, a measured one (COD 2003018) in space group P2_1/c too, made of separate C₄H₆O₂N₂ molecules whose atoms are bonded differently, lies 18 meV per atom above the crystal.", "The relaxed crystal is itself among the listed phases, and the Materials Project or the COD lists a sample in its space group.", "No moments survive from a start with parallel spins.", "The band gap is indirect, from the zone-boundary point k = (0.5, 0, 0) to Γ. The least direct gap lies at Γ. Here k is in the reciprocal axes of the conventional cell."]}, "run_times": {"relaxation_and_ground_state": ["r²SCAN+rVV10 single point, 2 runs (28 atoms, 48 k-points, spin-polarised): 8 s each on 16 vCPUs (Intel Xeon).", "r²SCAN+rVV10 relaxation, 4 runs (28 atoms): from 8 s (24 k-points, 4 steps) to 14 s (48 k-points, 15 steps) on 16 vCPUs, summing to 43 s.", "r²SCAN+rVV10 single point with band energies, 2 runs (28 atoms, 48 k-points): 6 s (bands at 109 k-points) and 7 s (bands at 10 k-points) on 16 vCPUs.", "Together these used 19 vCPU-minutes."]}}